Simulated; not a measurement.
{"formula": "Rb2KNi2F7", "space_group": "I4/mmm", "property": "phonon spectrum", "method": {"name": "harmonic phonons by finite displacements in r²SCAN+U", "program": "The DFT code for the forces and phonopy 4.13 for the interpolation, with our own scripts for the force constants and sums", "known_error": "In our tests of r²SCAN on magnetic insulators, mostly with a U, the highest optical frequency at Γ, without any longitudinal shift, was typically 1% from the measured one and at worst 35% (17 crystals), and the entropy, which lacks the spins' part, up to 22% too low (4)."}, "notes": ["The force constants are from frozen waves at 5 distinct wavevectors, on a superlattice that is at least 8 Å across.", "Its magnetic state has less symmetry than its space group, as has any distortion that comes with it, which can split modes, and where it makes two kinds of one named point, the softer is listed.", "The LO–TO splitting is from Born charges and ε∞ found by perturbation theory with PBEsol+U, on the crystal as relaxed in PBEsol+U, with a U of 6.2 eV on Ni, so the longitudinal modes and the highest frequency are less sure than the rest.", "The optical frequencies at Γ are without the shift of the longitudinal modes.", "On a superlattice under 10 Å across the displacements may be off by 5% or more, since it has few of the long waves on which they rest.", "The sums over the modes are given whether or not the crystal survives to each temperature, and leave out anharmonicity, thermal expansion and the spins' part.", "An instability between the calculated wavevectors could be missed, as could a weak one to a uniform strain.", "The Debye temperature is that of a Debye spectrum with the same mean frequency, and can lie far from the usual one, which rests on the sound waves.", "The dispersion's lines are in the reciprocal axes of the conventional cell, and run from Γ up to the wave that doubles the primitive cell. A point with * is interpolated, which is least sure for the lowest branches, and can make a real mode imaginary. At ζ = 0 the longitudinal modes have their shift for that direction. On a superlattice under 10 Å across, a low mode with * can be off by half or more, as one was in our test of HfVGe. The moments make some equivalent directions unlike. Each line is only one of those, and its indices don't say which.", "Wavevectors q are in the reciprocal axes of the conventional cell.", "The remaining notes are on the crystal's structure and ground state.", "In our tests on five chlorides and bromides, the gap in r²SCAN with a U was up to 1.5 eV too narrow. We have tested no fluoride, whose gap may be several eV too narrow.", "r²SCAN+U can choose the wrong magnetic order, or give one to a crystal that really has none."], "structure": {"cell": {"a": 4.057, "c": 21.719}, "sites": [["Rb", "4e", 0, 0, 0.184], ["K", "2a", 0, 0, 0], ["Ni", "4e", 0, 0, 0.4075], ["F", "2b", 0, 0, 0.5], ["F", "4e", 0, 0, 0.3154], ["F", "8g", 0, 0.5, 0.0908]], "relaxed_in": "r²SCAN+U (U = 2.4 eV on Ni)", "starting_structure": "a calculated one from the Alexandria database"}, "values": {"has_imaginary_modes": false, "highest_frequency_cm-1": 517, "optical_frequencies_at_gamma_cm-1": [54, 54, 92, 92, 104, 123, 123, 125, 132, 132, 156, 173, 186, 186, 193, 193, 195, 195, 207, 211, 235, 235, 241, 241, 272, 295, 364, 411, 411, 413, 413, 413, 471], "highest_longitudinal_frequency_at_gamma_cm-1": 506, "frequencies_at_zone_boundary_cm-1": {"q = (0, 0, 1)": [22, 22, 45, 45, 60, 82, 95, 95, 122, 122, 127, 132, 132, 166, 185, 186, 186, 191, 191, 196, 196, 207, 211, 236, 236, 241, 241, 290, 299, 391, 411, 411, 413, 413, 426, 506], "q = (1/2, 0, 1/2)": [84, 84, 86, 88, 98, 107, 112, 115, 120, 127, 138, 139, 145, 164, 179, 188, 196, 198, 198, 201, 206, 211, 224, 239, 243, 260, 269, 309, 322, 334, 356, 398, 409, 410, 458, 492], "q = (1/2, 1/2, 0)": [90, 90, 92, 95, 104, 104, 112, 114, 115, 116, 132, 132, 133, 155, 158, 166, 190, 192, 215, 228, 229, 248, 249, 260, 269, 276, 276, 290, 290, 323, 340, 340, 352, 403, 493, 517]}, "dispersion_cm-1": {"(ζ, 0, 0)": {"ζ = 0": [0, 0, 0, 54, 54, 92, 92, 104, 123, 123, 125, 132, 147, 156, 173, 186, 188, 193, 193, 195, 197, 207, 211, 235, 235, 241, 272, 292, 295, 364, 411, 411, 413, 413, 471, 476], "ζ = 1/2*": [84, 84, 86, 88, 98, 107, 112, 115, 120, 127, 138, 139, 145, 164, 179, 188, 196, 198, 198, 201, 206, 211, 224, 239, 243, 259, 270, 307, 326, 331, 356, 398, 409, 410, 458, 492], "ζ = 1": [22, 22, 45, 45, 60, 82, 95, 95, 122, 122, 127, 132, 132, 166, 185, 186, 186, 191, 191, 196, 196, 207, 211, 236, 236, 241, 241, 290, 299, 391, 411, 411, 413, 413, 426, 506]}, "(ζ, ζ, 0)": {"ζ = 0": [0, 0, 0, 54, 54, 92, 92, 104, 123, 123, 125, 132, 147, 156, 173, 186, 188, 193, 193, 195, 197, 207, 211, 235, 235, 241, 272, 292, 295, 364, 411, 411, 413, 413, 471, 476], "ζ = 1/4*": [71, 72, 86, 87, 89, 107, 113, 124, 126, 142, 143, 144, 151, 159, 170, 170, 173, 177, 206, 209, 216, 219, 238, 243, 247, 256, 274, 275, 301, 335, 371, 381, 382, 407, 487, 504], "ζ = 1/2": [90, 90, 92, 95, 104, 104, 112, 114, 115, 116, 132, 132, 133, 155, 158, 166, 190, 192, 215, 228, 229, 248, 249, 260, 269, 276, 276, 290, 290, 323, 340, 340, 352, 403, 493, 517]}, "(0, 0, ζ)": {"ζ = 0": [0, 0, 0, 54, 54, 92, 92, 104, 123, 123, 132, 132, 139, 167, 173, 186, 186, 193, 193, 195, 195, 207, 211, 235, 235, 241, 241, 291, 295, 405, 411, 411, 413, 413, 413, 506], "ζ = 1/2*": [14, 14, 36, 50, 50, 93, 93, 97, 122, 122, 132, 132, 132, 166, 180, 186, 186, 192, 192, 195, 195, 207, 211, 236, 236, 241, 241, 290, 297, 396, 411, 411, 413, 413, 422, 506], "ζ = 1": [22, 22, 45, 45, 60, 82, 95, 95, 122, 122, 127, 132, 132, 166, 185, 186, 186, 191, 191, 196, 196, 207, 211, 236, 236, 241, 241, 290, 299, 391, 411, 411, 413, 413, 426, 506]}}, "density_of_states": {"bin_width_cm-1": 40, "percent_of_modes": [0, 5, 16, 17, 15, 12, 10, 5, 5, 5, 5, 1, 4]}, "mean_frequency_cm-1": 218, "mean_frequency_by_element_cm-1": {"Rb": 97, "K": 133, "Ni": 235, "F": 259}, "debye_temperature_of_the_mean_frequency_K": 418, "widest_gap_cm-1": 0, "zero_point_energy_meV_per_atom": 40.5, "vibrational_free_energy_meV_per_atom": {"50 K": 40, "100 K": 37, "200 K": 22, "298 K": -3, "600 K": -121, "1000 K": -336}, "vibrational_entropy_J_per_K_mol_atoms": {"50 K": 2.3, "100 K": 8.6, "200 K": 20.2, "298 K": 28.6, "600 K": 45.1, "1000 K": 57.6}, "isochoric_heat_capacity_J_per_K_mol_atoms": {"50 K": 5.3, "100 K": 13.0, "200 K": 20.0, "298 K": 22.4, "600 K": 24.2, "1000 K": 24.7}, "isochoric_specific_heat_at_298_K_J_per_g_K": 0.583, "mean_on_site_force_constant_N_per_m": {"Rb": 53, "K": 43, "Ni": 224, "F": 89}, "rms_displacement_along_one_axis_at_298_K_Å": {"Rb": 0.109, "K": 0.116, "Ni": 0.076, "F": 0.11}, "rms_displacement_along_one_axis_at_0_K_Å": {"Rb": 0.047, "K": 0.059, "Ni": 0.04, "F": 0.065}, "rms_displacement_by_axis_at_298_K_Å": {"Rb": {"c": 0.106, "perpendicular to c": 0.11}, "K": {"c": 0.113, "perpendicular to c": 0.117}, "Ni": {"c": 0.079, "perpendicular to c": 0.075}, "F": {"c": 0.108, "perpendicular to c": 0.11}}}, "ground_state": {"method": "r²SCAN+U", "program": "dft", "energy_above_hull_meV_per_atom": 0, "magnetic_order": "antiferromagnetic"}, "notes_on_the_results": {"notes": ["The zone's boundary is listed only where a wave doubles the cell. The softest mode there has 32% of its kinetic energy on Rb, 30% on F, 28% on Ni and 10% on K, and moves the atoms mostly perpendicular to c.", "The spectrum has no gap wider than 6 cm⁻¹.", "The forces are those of its calculated antiferromagnetic order at 0 K."]}, "run_times": {"this_property": ["r²SCAN+U single point (24 atoms, 36 k-points, spin-polarised): 67 s on 4 vCPUs (Intel Xeon).", "r²SCAN+U single point, 53 runs (spin-polarised): from 15 s to 47 s (both of those: 48 atoms, 18 k-points) on 16 vCPUs, summing to 24 min.", "PBEsol+U single point (24 atoms, 32 k-points, spin-polarised): 13 s on 4 vCPUs (Intel Xeon).", "PBEsol+U single point (24 atoms, 128 k-points, spin-polarised): 22 s on 16 vCPUs (Intel Xeon).", "PBEsol+U relaxation (24 atoms, 32 k-points, spin-polarised, 4 steps): 14 s on 16 vCPUs (Intel Xeon).", "PBEsol+U single point with band energies, 3 runs (24 atoms, 128 k-points, spin-polarised): from 18 s (bands at 17 k-points) to 37 s (bands at 50 k-points) on 16 vCPUs (Intel Xeon), summing to 78 s.", "PBEsol+U DFPT permittivity and Born charges with their ground state (24 atoms, 32 k-points, further k-points of its own for the field's response, spin-polarised): 52 s on 16 vCPUs (Intel Xeon).", "phonopy, phonon spectrum and thermal properties from given force constants (12 atoms): 8 s on 4 vCPUs (Intel Xeon).", "phonopy, phonon density of states from given force constants (12 atoms): 4 s on 4 vCPUs (Intel Xeon).", "phonopy, phonon dispersion from given force constants (12 atoms): 1 s on 4 vCPUs (Intel Xeon).", "Together these used 7.1 vCPU-hours."]}}